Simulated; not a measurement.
{"formula": "Sr3Mg2Sn9", "space_group": "Immm", "property": "Mössbauer parameters", "of": {"nucleus": "119Sn"}, "method": {"name": "r²SCAN", "program": "dft", "known_error": "In our tests its isomer shifts missed 27 measured ones by 0.12 mm/s on average, and its splittings were typically a quarter off, and too large for tin(II)."}, "notes": ["The parameters are for atoms at rest. Velocities are for the γ ray of 23.87 keV. The splitting has the sign of eQVzz, for the excited level's tabulated quadrupole moment Q of −132 mb (Stone, IAEA, INDC(NDS)-0833, 2021). A site's number counts its element's sites in the structure's order.", "The isomer shift is against CaSnO₃ or SnO₂, from the density at the nucleus by a straight line that is fitted to the measured shifts of 27 sites. How well it ranks similar crystals hasn't been tested.", "Spin–orbit coupling is left out, which can move the gradients at and beside Sn. In our tests it moved some heavy elements' by next to nothing, and Bi's in Bi₂Se₃ by over half.", "Where the asymmetry is near 1, the signs and Vzz's axis say little.", "The remaining notes are on the crystal's structure and ground state.", "r²SCAN puts grey tin, the reference for Sn, about 0.1 eV per atom too far below white tin, the metal (against the real difference in Mehl et al., arXiv:2010.07168). So a metal's formation energy can be about 0.1 eV too high for each Sn atom, as our fit to measured intermetallics also finds, with a wide scatter. That changes its energy above the hull only where elemental Sn is a competing phase."], "structure": {"cell": {"a": 4.53, "b": 12.254, "c": 14.774}, "sites": [["Sr", "2a", 0, 0, 0], ["Sr", "4i", 0, 0, 0.3074], ["Mg", "4h", 0, 0.1989, 0.5], ["Sn", "2d", 0.5, 0, 0.5], ["Sn", "8l", 0, 0.2937, 0.14], ["Sn", "8l", 0, 0.369, 0.3469]], "relaxed_in": "r²SCAN", "starting_structure": "a calculated one from the Alexandria database"}, "values": {"sites": {"Sn1": {"isomer_shift_mm_per_s": 2.53, "quadrupole_splitting_mm_per_s": -1.59, "Vzz_1e21_V_per_m2": 17.0, "asymmetry": 0.91, "Vzz_axis": "along b"}, "Sn2": {"isomer_shift_mm_per_s": 2.41, "quadrupole_splitting_mm_per_s": 0.68, "Vzz_1e21_V_per_m2": -8.01, "asymmetry": 0.33, "Vzz_axis": "along a"}, "Sn3": {"isomer_shift_mm_per_s": 2.42, "quadrupole_splitting_mm_per_s": -0.88, "Vzz_1e21_V_per_m2": 10.4, "asymmetry": 0.4, "Vzz_axis": "along b (towards a neighbouring Sn)"}}, "mean_isomer_shift_mm_per_s": 2.43}, "ground_state": {"method": "r²SCAN", "program": "dft", "energy_above_hull_meV_per_atom": 117, "magnetic_order": "none"}, "notes_on_the_results": {"notes": ["At Sn1, a coarser mesh of k-points changes the quadrupole splitting by 0.09 mm/s.", "By Löwdin's projections, Sn1's valence shell holds 1.59 s and 2.86 p electrons, of which the p orbital along the axis of Vzz holds 0.79 electrons, and the two across it 1.03 each on average; Sn2's valence shell holds 1.54 s and 2.79 p electrons, of which the p orbital along the axis of Vzz holds 1.01 electrons, and the two across it 0.89 each on average; Sn3's valence shell holds 1.51 s and 2.76 p electrons, of which the p orbital along the axis of Vzz holds 0.82 electrons, and the two across it 0.97 each on average. These counts move charge from anions to cations, so they compare only between sites with like neighbours, and to about 0.03 electron. In our tests such counts followed large changes of a gradient, but not always those of about 10%. In a few test crystals an s electron was worth about +3.6 mm/s of shift, and a p electron −0.4."]}, "run_times": {"this_property": ["r²SCAN single point with electric field gradients, 2 runs (14 atoms): 13 s (288 k-points) and 28 s (576 k-points) on 16 vCPUs (AMD EPYC).", "r²SCAN single point (14 atoms, 288 k-points): 21 s on 16 vCPUs (AMD EPYC).", "Together these used 17 vCPU-minutes."]}}